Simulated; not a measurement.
{"formula": "TlFeBr2F", "space_group": "P4/mmm", "property": "band gap", "method": {"name": "HSE06, without phonons or spin–orbit coupling, but for the values that name the coupling", "program": "dft", "known_error": "In our tests on 44 magnetic insulators of 3d metals, HSE06 missed the measured gap, mostly an edge of absorption, by 0.7 eV on average, and was usually too wide."}, "notes": ["Whether the gap is direct is judged in the zone of the magnetic cell, which is twice as large as the crystal's primitive cell and folds its bands.", "That is with the moments along c, and is only an estimate, since a magnet's band edges may be other states in the two methods.", "The remaining notes are on the crystal's structure and ground state.", "r²SCAN+U can choose the wrong magnetic order, or give one to a crystal that really has none."], "structure": {"cell": {"a": 5.46, "c": 3.95}, "sites": [["Tl", "1a", 0, 0, 0], ["Fe", "1d", 0.5, 0.5, 0.5], ["Br", "2e", 0, 0.5, 0.5], ["F", "1c", 0.5, 0.5, 0]], "relaxed_in": "r²SCAN+U (U = 2.5 eV on Fe)", "starting_structure": "a calculated one from the Alexandria database"}, "values": {"band_gap_eV": 2.29, "gap_type": "direct", "least_direct_gap_eV": 2.29, "band_gap_with_spin_orbit_eV": 1.96, "sizes_of_the_largest_moments_within_atomic_spheres_μB": {"Fe": 3.37}}, "ground_state": {"method": "r²SCAN+U", "program": "dft", "energy_above_hull_meV_per_atom": 15, "band_gap_eV": 2.06, "band_gap_with_spin_orbit_eV": 1.73, "magnetic_order": "antiferromagnetic"}, "notes_on_the_results": {"notes": ["The gap with spin–orbit coupling is HSE06's, less the 0.33 eV that the coupling takes from the gap in r²SCAN+U on this structure."]}, "run_times": {"this_property": ["HSE06 single point with band energies, 2 runs (10 atoms, 3×3×3 k-mesh, bands at 1 k-point, spin-polarised): 19 to 20 s each on 16 vCPUs (Intel Xeon).", "PBEsol+U single point, 2 runs (10 atoms, 16 k-points, spin-polarised): 7 to 8 s each on 4 vCPUs (Intel Xeon).", "PBEsol+U search for the lowest filling of the orbitals (10 atoms, 16 k-points, spin-polarised, light settings): 13 s on 4 vCPUs (Intel Xeon).", "Together these used 12 vCPU-minutes."]}}